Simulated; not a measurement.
{"formula": "La7Ru2Sn2", "space_group": "Imm2", "property": "Mössbauer parameters", "of": {"nucleus": "99Ru"}, "method": {"name": "r²SCAN", "program": "dft", "known_error": "In our tests its isomer shifts missed 11 measured ones by 0.06 mm/s on average, of a range of 1.9."}, "notes": ["The parameters are for atoms at rest. Velocities are for the γ ray of 89.4 keV. The coupling is eQVzz, for the excited level's tabulated quadrupole moment Q of +231 mb (Stone, IAEA, INDC(NDS)-0833, 2021). A site's number counts its element's sites in the structure's order.", "The hyperfine field rests on the calculated magnetic order, leaves out its orbital and dipolar parts, which can be as large, and isn't given as a value. In our tests on two oxides, with parallel spins, it was 0.9 and 2.9 times the measured one.", "The isomer shift is against Ru metal, from the density at the nucleus by a straight line that is fitted to the measured shifts of 11 sites. Four of those are complex ions, which we calculated in salts of our own choice. We haven't compared this nucleus's calculated couplings with measured ones.", "Spin–orbit coupling is left out, which can move the gradients at and beside Sn. In our tests it moved some heavy elements' by next to nothing, and Bi's in Bi₂Se₃ by over half.", "The gradients are those of the magnetic state, whose order, uneven filling of the orbitals or slight distortion can give a site a gradient or an asymmetry that the structure's symmetry forbids."], "caution": "The crystal's structure or ground state is in some doubt; see the notes after the results.", "structure": {"cell": {"a": 4.507, "b": 14.951, "c": 10.074}, "sites": [["La", "2a", 0, 0, 0], ["La", "4d", 0, 0.1012, 0.4045], ["La", "4d", 0, 0.3292, 0.6495], ["La", "4d", 0, 0.3796, 0.2144], ["Ru", "2a", 0, 0, 0.6634], ["Ru", "2b", 0, 0.5, 0.6986], ["Sn", "4d", 0, 0.2287, 0.937]], "relaxed_in": "r²SCAN", "starting_structure": "a calculated one from the Alexandria database"}, "values": {"sites": {"Ru1": {"isomer_shift_mm_per_s": 0.27, "quadrupole_coupling_mm_per_s": -0.49, "Vzz_1e21_V_per_m2": -6.3, "asymmetry": 0.65, "Vzz_axis": "along c", "contact_hyperfine_field_T": null}, "Ru2": {"isomer_shift_mm_per_s": 0.13, "quadrupole_coupling_mm_per_s": 1.16, "Vzz_1e21_V_per_m2": 15.0, "asymmetry": 0.29, "Vzz_axis": "along b (towards a neighbouring La)", "contact_hyperfine_field_T": null}}, "mean_isomer_shift_mm_per_s": 0.2}, "ground_state": {"method": "r²SCAN", "program": "dft", "energy_above_hull_meV_per_atom": 105, "magnetic_order": "ferromagnetic", "kind_of_order_is_decided_in_this_method": false}, "notes_on_the_results": {"notes": ["At Ru1 the calculation gives a contact hyperfine field of −0.7 T, counted as positive along the crystal's net spin moment.", "At Ru2 the calculation gives a contact hyperfine field of +2.5 T, counted as positive along the crystal's net spin moment.", "By Löwdin's projections, Ru1's d orbitals hold 7.54 electrons, and dxy + dx²−y² − (dxz + dyz)/2 − dz² is +0.06, with z along the axis of Vzz; Ru2's d orbitals hold 7.50 electrons, and dxy + dx²−y² − (dxz + dyz)/2 − dz² is +0.05, with z along the axis of Vzz. These counts move charge from anions to cations, so they compare only between sites with like neighbours, and to about 0.03 electron. A positive imbalance makes Vzz more positive, but uneven p orbitals, which aren't counted, often outweigh it.", "The remaining notes are on the crystal's structure and ground state.", "The magnetic order is undecided, since the lowest states are too close to rank with confidence. DFT often gives a metal weak moments that the real one lacks, so this one's may not be real."]}, "run_times": {"this_property": ["r²SCAN single point with electric field gradients, 2 runs (11 atoms, spin-polarised): 1.8 min (288 k-points) and 3.7 min (675 k-points) on 16 vCPUs (Intel Xeon).", "r²SCAN single point (11 atoms, 288 k-points, spin-polarised): 2.2 min on 16 vCPUs (Intel Xeon).", "Together these used 2.0 vCPU-hours."]}}